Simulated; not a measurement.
{"formula": "AgCuAl2O4", "space_group": "P-6m2", "property": "point defect", "of": {"defect": "Co on Cu's site"}, "method": {"name": "r²SCAN supercell at one k-point, searched from several starting structures in PBEsol, corrected for its size, and set against HSE06's band edges", "program": "VASP 6.6.1, with our DFT code for the band edges and the permittivity, and pydefect 0.10.1 for the correction", "known_error": "Twenty-nine levels of Ti to Cu, nearly all in tetrahedral semiconductors, were 0.2 eV from measured ones on average, but both in gaps of over 3.5 eV were 0.8 too high; formation energies were 0.5 eV off for Schottky and Frenkel pairs, nearly all in halides, and a like calculation of neutral oxygen vacancies was 0.8 eV off."}, "notes": ["Charges from +4 to −2 were calculated, in a supercell of 96 atoms whose images lie 9.9 Å apart. There, at one mean-value k-point, away from Γ, VASP relaxed 27 defect structures with PBEsol, and then, with r²SCAN, the best at each charge that the defect held. A relaxation stops, often at its first step in the second functional, once it is predicted to gain under 4 meV more in the first or 8 meV in the second, and that gain is counted. One that runs out of steps may have up to 50 meV left. The size correction (after Kumagai and Oba) uses a static permittivity of 7.4 to 10.7 by axis.", "Only the nearest neighbours are listed, so longer bonds may be left out.", "The remaining notes are on the crystal's structure and ground state.", "r²SCAN binds monovalent Cu in oxides too weakly against divalent Cu and the metal, by about 0.1 eV for each Cu atom in our test against measurement. So it makes Cu₂O unstable against CuO and Cu, though the real one is stable.", "r²SCAN puts Cu's and Ag's filled d levels too high, so such a compound's gap is typically 0.8 to 1.5 eV too narrow, and can close."], "caution": "Some of these results are doubtful; see the notes after them.", "values": {"stable_charges": null, "transition_levels": null, "formation_energy_with_fermi_level_at_valence_band_top_eV": null, "formation_energy_with_fermi_level_in_mid_gap_eV": null}, "structure": {"cell": {"a": 2.864, "c": 11.775}, "sites": [["Ag", "1a", 0, 0, 0], ["Cu", "1d", "1/3", "2/3", 0.5], ["Al", "2i", "2/3", "1/3", 0.2606], ["O", "2g", 0, 0, 0.1794], ["O", "2h", "1/3", "2/3", 0.3421]], "relaxed_in": "r²SCAN", "starting_structure": "a calculated one from the Open Quantum Materials Database"}, "ground_state": {"method": "r²SCAN", "program": "our DFT code", "energy_above_hull_meV_per_atom": 27, "magnetic_order": "none"}, "notes_on_the_results": {"notes": ["The band edges are HSE06's, by our DFT code, 2.3 eV apart. Aligned by the mean electrostatic potential, HSE06's valence-band top lies 0.83 eV below r²SCAN's, and its conduction-band bottom 0.20 eV above r²SCAN's, whose gap is 1.31 eV with the supercell's settings. Unless it is said below, a deep level stays put while those edges move, so its depth changes by that edge's shift.", "The defect's levels aren't settled, since at a charge of −1 and −2 a run didn't finish or didn't settle.", "The study goes on without counting those runs of the defect, so none of the numbers below is settled. That leaves no calculated state at a charge of −1 and −2, though one there may be stable. It may lie far lower, so any formation energy below may be far too high, and any charge beyond those that were calculated is a guess. As the Fermi level rises through the gap, the defect's charge goes from +1 to 0. (+1/0) lies 1.06 eV above the valence-band top and 1.28 eV below the conduction-band bottom.", "At a charge of +1, with three unpaired electrons and 78% of the atoms' spin on one Co, it has 2 O at 1.84 Å, where Cu had 2 O at 1.86 Å. At a charge of 0, with two unpaired electrons and 96% of the atoms' spin on one Co, it has 2 O at 1.87 Å, where Cu had 2 O at 1.86 Å.", "Formation energy, not settled: 1.83 eV with the Fermi level in mid-gap (0.76 eV at the valence-band top and 1.83 eV at the conduction-band bottom), under the conditions of growth that favour the defect most, with chemical potentials, counted from the elements at 0 K, of −1.80 eV for Co and −0.44 eV for Cu, in equilibrium with elemental Ag, solid Al₂O₃ from the Materials Project and solid CuCoO₂ from the Materials Project. These energies put the crystal 27 meV per atom above its competing phases of other formulas, which is within the functional's error, so it is taken as level with them, which narrows the chemical potentials' range or fixes them.", "At a charge of +1 the defect can capture an electron from the conduction-band bottom, which frees 1.28 eV. Its luminescence isn't settled, since its levels aren't, so these numbers are only for information. The atoms then move, by 0.3 amu^½ Å in mass-weighted distance, and give 0.87 eV to phonons, so the emission peaks at 0.41 eV. Of that relaxation, 0.17 eV is the correction for the cell's size, mostly for the ions' polarisation beyond it. The motion and its forces are only those within the cell. By the forces that set off that motion, the phonons' mean energy is 45 meV, and so the Huang–Rhys factor is 19. That makes the band 0.47 eV wide at half its height in the cold, and 0.56 eV at 300 K. The two states' parabolas cross 0.05 eV up, which is the classical barrier to capture without light. Any error in HSE06's gap passes into these energies.", "At a charge of −1 and −2 at least one starting structure didn't settle, or rearranged the whole cell, and is left out. Where Co has a partly filled d or f shell, its levels are less sure, since r²SCAN misplaces such a shell."]}, "run_times": {"this_property": ["Our DFT code, r²SCAN single point (8 atoms, 128 k-points): 7 s on 4 vCPUs (AMD EPYC).", "Our DFT code, HSE06 single point with band energies (8 atoms, 300 k-points, bands at 4 k-points): 55 s on 16 vCPUs (AMD EPYC).", "Our DFT code, r²SCAN single point with band energies (8 atoms, 300 k-points, bands at 4 k-points): 6 s on 4 vCPUs (AMD EPYC).", "Our DFT code, r²SCAN DFPT Γ-point phonons, permittivity and Born charges with their ground state (8 atoms, 300 k-points, further k-points of its own for the field's response): 18 s on 16 vCPUs (AMD EPYC).", "pydefect, finite-size charge corrections, 20 runs: 2 to 4 s each on 4 vCPUs (AMD EPYC), summing to 49 s.", "Its runs, timed or not, include those on the perfect crystal, and any on an element, but not those behind its hull of competing phases."]}}